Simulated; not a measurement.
{"formula": "Ba3LaS4", "space_group": "P2/c", "property": "Seebeck coefficient against doping and temperature", "of": {"carriers": "holes"}, "method": {"name": "Boltzmann equation at a constant relaxation time, on HSE06's bands with spin–orbit coupling, as our own script fitted them to its levels and r²SCAN's", "program": "The DFT code and BoltzTraP2 26.3.1", "known_error": "In our tests on five undoped semimetals at 300 K, it had the wrong sign in two, and missed the measured coefficients by 8 to 79 μV/K, while it gave another, Fe₂VAl, a false gap of about 1 eV. In later tests with the DFT code on ScAs and WSi₂, whose bands overlap by over 1 eV, it had the right signs, and missed their small coefficients by up to 7 μV/K. Our only test on a doped crystal whose bands overlap by over 0.1 eV in r²SCAN was Cu₃SbSe₄, which is really a semiconductor, and there it missed measured coefficients by up to 370 μV/K."}, "notes": ["Each mass is that of one parabolic band with as many holes and the same conductivity or Seebeck coefficient. Those are of the holes alone, and count the undoped crystal's own among them. The Seebeck mass is null where no such band was found.", "The values without an axis are for grains of all orientations side by side. In so low a symmetry the axes are the conductivity's principal ones, which are found anew at each doping and temperature.", "While one sign of carrier conducts, the coefficient depends on how the relaxation time changes with energy, and not on its length. The second set of values has scattering in proportion to the density of states, which in doped crystals missed measurements by more, nearly always falling short, and sometimes had the wrong sign. Among undoped semimetals it had the measured sign in CoSi, NbP, NbAs, TaAs and ScAs, but on r²SCAN's bands not in Fe₂VAl.", "Doping only moves the Fermi level in the static crystal's bands, which is crude at 10²¹ per cm³. Phonon drag and polarons are left out, and whether the crystal can be so doped or so heated isn't calculated."], "caution": "Some of these results are doubtful; see the notes after them.", "structure": {"cell": {"a": 7.665, "b": 8.827, "c": 7.601, "beta": 109.54}, "sites": [["Ba", "2e", 0, 0.1236, 0.25], ["Ba", "2e", 0, 0.6241, 0.25], ["Ba", "2f", 0.5, 0.376, 0.25], ["La", "2f", 0.5, 0.8767, 0.25], ["S", "4g", 0.2599, 0.361, 0.5128], ["S", "4g", 0.271, 0.1153, 0.9983]], "relaxed_in": "r²SCAN+rVV10", "starting_structure": "a calculated one from the Alexandria database"}, "values": {"seebeck_coefficient_microvolt_per_K": null}, "ground_state": {"method": "r²SCAN+rVV10", "program": "dft", "energy_above_hull_meV_per_atom": 30, "magnetic_order": "none"}, "notes_on_the_results": {"notes": ["The interpolation misses further points by about 18 meV, which is more than our check allows. So the figures are only a guide, and aren't counted as this crystal's values.", "The bands are r²SCAN's, corrected by a fit to HSE06's own levels at 48 k-points. Near the edges the fit misses a point that is left out of it by about 12 meV, on average.", "The bands have an overlap of 1.36 eV, against an overlap of 1.23 eV in r²SCAN with spin–orbit coupling. A narrow gap or an overlap can change much with the method, and these results with it. HSE06 was made self-consistent on a thin k-mesh, which can widen a narrow gap by about 0.05 eV. HSE06 places f bands only roughly, so these results would be unreliable if the narrow f bands of La lay near a band edge, which this calculation doesn't tell.", "Within 0.3 eV of their top, the valence bands have maxima at a point near k = (0.23, 0.5, −0.02) (2 valleys), at a point near k = (0.07, 0.5, −0.27) (2 valleys, 0.03 eV lower), at the zone-boundary point k = (0.5, 0, 0) (one valley, 0.09 eV lower), at the zone-boundary point k = (0, 0, 0.5) (one valley, 0.13 eV lower) and further off at other points. Here k is in the reciprocal axes of the conventional cell. Valleys with a barrier of under 15 meV between them count as one.", "BoltzTraP2 interpolated the bands from 703 k-points that symmetry leaves distinct, and misses further points in and around the overlap by about 18 meV.", "If the real crystal has a gap, even HSE06 may leave it too narrow or closed, since the structure was relaxed without one, which can move the bonds that set it.", "The undoped crystal's own electrons and holes change the coefficient by 10 μV/K or more up to 10²¹ per cm³ at 300 K, up to 10²¹ at 600 K and up to 10²¹ at 900 K, and the second set's often at heavier doping and lower temperature too. Those values, of which some even have their sign reversed, hang on the overlap, and on giving electrons and holes the same relaxation time.", "The undoped values hang on the overlap, and the coefficient above all on the assumption that electrons and holes have the same relaxation time.", "No doping that was calculated gives the coefficient the carriers' own sign, so they have no power factor."]}, "run_times": {"this_property": ["r²SCAN single point (16 atoms, 3×3×3 k-mesh): 20 s on 4 vCPUs (Intel Xeon).", "r²SCAN single point (16 atoms, 192 k-points): 8 s on 16 vCPUs (AMD EPYC).", "r²SCAN single point with band energies (16 atoms, 5×5×5 k-mesh, bands at 158 k-points): 35 s on 16 vCPUs (Intel Xeon).", "r²SCAN+SOC single point with band energies, 12 runs (16 atoms, 120 k-points): from 19 s (bands at 6 k-points) to 4.5 min (bands at 88 k-points) on 16 vCPUs, summing to 22 min.", "Gaussian-process model of a hybrid's correction to the bands, 4 runs: 1 to 2 s each on 4 vCPUs (AMD EPYC), summing to 6 s.", "HSE06+SOC single point with band energies, 3 runs (16 atoms, 8 k-points, light settings): from 86 s to 4.2 min (both of those: bands at 12 k-points) on 16 vCPUs, summing to 9.1 min.", "BoltzTraP2, band interpolation and Boltzmann transport (16 atoms, 20 bands, 703 irreducible k-points): 18 s on 4 vCPUs (AMD EPYC).", "BoltzTraP2, band interpolation and search for valleys (16 atoms, 20 bands, 703 irreducible k-points): 9 s on 4 vCPUs (AMD EPYC).", "Together these used 8.4 vCPU-hours."]}}